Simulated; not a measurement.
{"material": "amorphous Y₀.₉Ba₀.₁O₀.₈₈N₀.₃₈ on 4H-SiC", "family": "amorphous insulators on GaN and silicon carbide", "design": {"channel": "4H-SiC", "host": "Y", "guest": "Ba", "share": 0.1, "nitrogen": 0.3}, "what": "one periodic stack of amorphous Y₀.₉Ba₀.₁O₀.₈₈N₀.₃₈ and 4H-SiC(0001), with two interfaces", "formula": "Ba4Y36C120H24N18O43Si120", "method": "Quenched from the melt with the learned potential PET-MAD, and partly relaxed in r²SCAN with the channel's inner planes held. The barriers use this stack's line-up, HSE06 edges for the channel, and dielectric-dependent PBE0 edges for the vibrating glass. The channel is two mirrored halves, whose backs are capped with hydrogen and face each other across a gap.", "check_against_measurements": {"summary": "Barriers for holes were compared with 18 photoemission values from three groups, mostly of simple oxides on GaN. A change of insulator within one group's values was 0.63 eV off, against 1.03 eV for predicting no change, but among the metal oxides alone it was hardly better than predicting no change. Barriers for electrons failed the same check (1.6 eV off, no better than no change), and oxynitrides, the interface's own dipole and the other properties are unchecked.", "properties": {"barrier for holes": {"bar": "missed, with an error in a change of 0.63 eV, where 0.5 was allowed and predicting no change gives 1.03", "least_change_taken_as_resolved": "0.65 eV"}}, "failed": {"barrier for electrons": "an error in a change of 1.63 eV, against a bar of 0.50 and 1.60 for predicting no change"}}, "known_limit": "Against 12 measured cases on GaN and SiC, ten of this method's conduction edges were within about 0.8 eV, as often high as low. MgO's was about 3 eV too low, and that of an oxide of Al and Ti 1.5 eV too high. So a change in the barrier for electrons between insulators was no better than predicting none.", "caveats": ["By our own rule, a cell is partly crystallised if its cations' strongest Bragg peak is over half a perfect crystal's. Glassy ones have 0.15 to 0.4 of it, and some lie between.", "The hybrid's gaps of these glasses can miss those of real films by about 2 eV either way. Silica's is 9.9 eV against a measured 8.9 (Afanas'ev and Stesmans, 2000), and MgO's barriers on GaN are 2.3 eV for holes and 0.1 for electrons, against a measured 1.2 and 2.8 (Supardan and colleagues, 2019)."], "quench_ps": 13.8, "partly_crystallised": false, "strongest_bragg_peak_of_the_cations": 0.327, "barriers_ev": {"electrons": -0.498, "holes": 0.64}, "r2scan_gap_at_one_k_point_ev": 0.681, "largest_force_left_ev_angstrom": 0.428, "structure_from_learned_potential": {"lattice_angstrom": [[9.228, 5.328, 0.0], [-9.228, 5.328, 0.0], [0.0, 0.0, 48.543]], "sites_fractional": [["Si", 0.0003, 0.5029, 0.5641], ["Si", 0.1706, 0.8391, 0.5665], ["Si", 0.0008, 0.0029, 0.5542], ["Si", 0.1658, 0.3361, 0.5648], ["Si", 0.3353, 0.6692, 0.5656], ["Si", 0.3358, 0.1694, 0.5657], ["Si", 0.5031, 0.5, 0.5669], ["Si", 0.6656, 0.8312, 0.5674], ["Si", 0.4986, 0.0001, 0.5655], ["Si", 0.6663, 0.3293, 0.5654], ["Si", 0.8308, 0.6651, 0.5658], ["Si", 0.8361, 0.1671, 0.5662], ["C", 0.1685, 0.6716, 0.5525], ["C", 0.3331, 0.0023, 0.5523], ["C", 0.1698, 0.1708, 0.5515], ["C", 0.3345, 0.5012, 0.5526], ["C", 0.5011, 0.8345, 0.5524], ["C", 0.5007, 0.3327, 0.5522], ["C", 0.6676, 0.6675, 0.5523], ["C", 0.8318, 0.9991, 0.5514], ["C", 0.6677, 0.1645, 0.5522], ["C", 0.8323, 0.5003, 0.552], ["C", 0.0011, 0.8334, 0.5526], ["C", 0.0003, 0.3352, 0.5516], ["Si", 0.1677, 0.668, 0.5132], ["Si", 0.3339, 0.0004, 0.5131], ["Si", 0.1686, 0.1689, 0.5118], ["Si", 0.3339, 0.5009, 0.5134], ["Si", 0.5001, 0.8331, 0.5134], ["Si", 0.5005, 0.3333, 0.5133], ["Si", 0.6661, 0.6662, 0.5134], ["Si", 0.8312, 0.9995, 0.512], ["Si", 0.6667, 0.1664, 0.5133], ["Si", 0.8321, 0.4995, 0.513], ["Si", 0.9999, 0.8317, 0.5121], ["Si", 0.9998, 0.3341, 0.5129], ["C", 0.1667, 0.5, 0.4998], ["C", 0.3333, 0.8333, 0.4998], ["C", 0.1667, 1.0, 0.4998], ["C", 0.3333, 0.3333, 0.4998], ["C", 0.5, 0.6667, 0.4998], ["C", 0.5, 0.1667, 0.4998], ["C", 0.6667, 0.5, 0.4998], ["C", 0.8333, 0.8333, 0.4998], ["C", 0.6667, 1.0, 0.4998], ["C", 0.8333, 0.3333, 0.4998], ["C", 0.0, 0.6667, 0.4998], ["C", 0.0, 0.1667, 0.4998], ["Si", 0.1667, 0.5, 0.4608], ["Si", 0.3333, 0.8333, 0.4608], ["Si", 0.1667, 1.0, 0.4608], ["Si", 0.3333, 0.3333, 0.4608], ["Si", 0.5, 0.6667, 0.4608], ["Si", 0.5, 0.1667, 0.4608], ["Si", 0.6667, 0.5, 0.4608], ["Si", 0.8333, 0.8333, 0.4608], ["Si", 0.6667, 1.0, 0.4608], ["Si", 0.8333, 0.3333, 0.4608], ["Si", 0.0, 0.6667, 0.4608], ["Si", 0.0, 0.1667, 0.4608], ["C", 0.1667, 0.6667, 0.4478], ["C", 0.3333, 0.0, 0.4478], ["C", 0.1667, 0.1667, 0.4478], ["C", 0.3333, 0.5, 0.4478], ["C", 0.5, 0.8333, 0.4478], ["C", 0.5, 0.3333, 0.4478], ["C", 0.6667, 0.6667, 0.4478], ["C", 0.8333, 0.0, 0.4478], ["C", 0.6667, 0.1667, 0.4478], ["C", 0.8333, 0.5, 0.4478], ["C", 0.0, 0.8333, 0.4478], ["C", 0.0, 0.3333, 0.4478], ["Si", 0.1667, 0.6667, 0.4089], ["Si", 0.3333, 0.0, 0.4089], ["Si", 0.1667, 0.1667, 0.4089], ["Si", 0.3333, 0.5, 0.4089], ["Si", 0.5, 0.8333, 0.4089], ["Si", 0.5, 0.3333, 0.4089], ["Si", 0.6667, 0.6667, 0.4089], ["Si", 0.8333, 0.0, 0.4089], ["Si", 0.6667, 0.1667, 0.4089], ["Si", 0.8333, 0.5, 0.4089], ["Si", 0.0, 0.8333, 0.4089], ["Si", 0.0, 0.3333, 0.4089], ["C", 1.0, 0.5, 0.3961], ["C", 0.1667, 0.8333, 0.3961], ["C", 0.0, 0.0, 0.3961], ["C", 0.1667, 0.3333, 0.3961], ["C", 0.3333, 0.6667, 0.3961], ["C", 0.3333, 0.1667, 0.3961], ["C", 0.5, 0.5, 0.3961], ["C", 0.6667, 0.8333, 0.3961], ["C", 0.5, 1.0, 0.3961], ["C", 0.6667, 0.3333, 0.3961], ["C", 0.8333, 0.6667, 0.3961], ["C", 0.8333, 0.1667, 0.3961], ["Si", 1.0, 0.5, 0.3571], ["Si", 0.1667, 0.8333, 0.3571], ["Si", 0.0, 0.0, 0.3571], ["Si", 0.1667, 0.3333, 0.3571], ["Si", 0.3333, 0.6667, 0.3571], ["Si", 0.3333, 0.1667, 0.3571], ["Si", 0.5, 0.5, 0.3571], ["Si", 0.6667, 0.8333, 0.3571], ["Si", 0.5, 1.0, 0.3571], ["Si", 0.6667, 0.3333, 0.3571], ["Si", 0.8333, 0.6667, 0.3571], ["Si", 0.8333, 0.1667, 0.3571], ["C", 0.1667, 0.6667, 0.3441], ["C", 0.3333, 0.0, 0.3441], ["C", 0.1667, 0.1667, 0.3441], ["C", 0.3333, 0.5, 0.3441], ["C", 0.5, 0.8333, 0.3441], ["C", 0.5, 0.3333, 0.3441], ["C", 0.6667, 0.6667, 0.3441], ["C", 0.8333, 0.0, 0.3441], ["C", 0.6667, 0.1667, 0.3441], ["C", 0.8333, 0.5, 0.3441], ["C", 0.0, 0.8333, 0.3441], ["C", 0.0, 0.3333, 0.3441], ["H", 0.1667, 0.6667, 0.322], ["H", 0.3333, 0.0, 0.322], ["H", 0.1667, 0.1667, 0.322], ["H", 0.3333, 0.5, 0.322], ["H", 0.5, 0.8333, 0.322], ["H", 0.5, 0.3333, 0.322], ["H", 0.6667, 0.6667, 0.322], ["H", 0.8333, 0.0, 0.322], ["H", 0.6667, 0.1667, 0.322], ["H", 0.8333, 0.5, 0.322], ["H", 0.0, 0.8333, 0.322], ["H", 0.0, 0.3333, 0.322], ["Si", 0.0073, 0.4953, 0.9961], ["Si", 0.1613, 0.838, 0.9989], ["Si", 0.0008, 0.0106, 0.001], ["Si", 0.167, 0.3372, 0.0079], ["Si", 0.3345, 0.6748, 0.9971], ["Si", 0.335, 0.1684, 0.0022], ["Si", 0.5035, 0.5072, 0.9988], ["Si", 0.6713, 0.8366, 0.0002], ["Si", 0.4944, 0.9982, 1.0], ["Si", 0.6668, 0.3324, 0.9968], ["Si", 0.8349, 0.666, 0.9982], ["Si", 0.825, 0.1611, 0.9995], ["C", 0.1667, 0.6696, 0.0111], ["C", 0.3303, 0.9999, 0.0138], ["C", 0.17, 0.1713, 0.0145], ["C", 0.3343, 0.5058, 0.0121], ["C", 0.5009, 0.8342, 0.0128], ["C", 0.503, 0.3392, 0.0122], ["C", 0.6678, 0.6678, 0.013], ["C", 0.8327, 0.0026, 0.0141], ["C", 0.6627, 0.1661, 0.0127], ["C", 0.837, 0.4975, 0.0113], ["C", 0.998, 0.8392, 0.0129], ["C", 0.996, 0.328, 0.0133], ["Si", 0.1663, 0.6676, 0.0505], ["Si", 0.3329, 0.9999, 0.0521], ["Si", 0.1673, 0.1664, 0.0532], ["Si", 0.3347, 0.5025, 0.0521], ["Si", 0.4999, 0.8336, 0.0514], ["Si", 0.5014, 0.3344, 0.0513], ["Si", 0.6673, 0.6665, 0.0514], ["Si", 0.8325, 0.9999, 0.0522], ["Si", 0.666, 0.1668, 0.0513], ["Si", 0.8343, 0.4996, 0.0503], ["Si", 0.9991, 0.8336, 0.0514], ["Si", 0.998, 0.3325, 0.0524], ["C", 0.1667, 0.5, 0.0647], ["C", 0.3333, 0.8333, 0.0647], ["C", 0.1667, 1.0, 0.0647], ["C", 0.3333, 0.3333, 0.0647], ["C", 0.5, 0.6667, 0.0647], ["C", 0.5, 0.1667, 0.0647], ["C", 0.6667, 0.5, 0.0647], ["C", 0.8333, 0.8333, 0.0647], ["C", 0.6667, 1.0, 0.0647], ["C", 0.8333, 0.3333, 0.0647], ["C", 0.0, 0.6667, 0.0647], ["C", 0.0, 0.1667, 0.0647], ["Si", 0.1667, 0.5, 0.1037], ["Si", 0.3333, 0.8333, 0.1037], ["Si", 0.1667, 1.0, 0.1037], ["Si", 0.3333, 0.3333, 0.1037], ["Si", 0.5, 0.6667, 0.1037], ["Si", 0.5, 0.1667, 0.1037], ["Si", 0.6667, 0.5, 0.1037], ["Si", 0.8333, 0.8333, 0.1037], ["Si", 0.6667, 1.0, 0.1037], ["Si", 0.8333, 0.3333, 0.1037], ["Si", 0.0, 0.6667, 0.1037], ["Si", 0.0, 0.1667, 0.1037], ["C", 0.1667, 0.6667, 0.1167], ["C", 0.3333, 0.0, 0.1167], ["C", 0.1667, 0.1667, 0.1167], ["C", 0.3333, 0.5, 0.1167], ["C", 0.5, 0.8333, 0.1167], ["C", 0.5, 0.3333, 0.1167], ["C", 0.6667, 0.6667, 0.1167], ["C", 0.8333, 0.0, 0.1167], ["C", 0.6667, 0.1667, 0.1167], ["C", 0.8333, 0.5, 0.1167], ["C", 0.0, 0.8333, 0.1167], ["C", 0.0, 0.3333, 0.1167], ["Si", 0.1667, 0.6667, 0.1556], ["Si", 0.3333, 0.0, 0.1556], ["Si", 0.1667, 0.1667, 0.1556], ["Si", 0.3333, 0.5, 0.1556], ["Si", 0.5, 0.8333, 0.1556], ["Si", 0.5, 0.3333, 0.1556], ["Si", 0.6667, 0.6667, 0.1556], ["Si", 0.8333, 0.0, 0.1556], ["Si", 0.6667, 0.1667, 0.1556], ["Si", 0.8333, 0.5, 0.1556], ["Si", 0.0, 0.8333, 0.1556], ["Si", 0.0, 0.3333, 0.1556], ["C", 1.0, 0.5, 0.1685], ["C", 0.1667, 0.8333, 0.1685], ["C", 0.0, 0.0, 0.1685], ["C", 0.1667, 0.3333, 0.1685], ["C", 0.3333, 0.6667, 0.1685], ["C", 0.3333, 0.1667, 0.1685], ["C", 0.5, 0.5, 0.1685], ["C", 0.6667, 0.8333, 0.1685], ["C", 0.5, 1.0, 0.1685], ["C", 0.6667, 0.3333, 0.1685], ["C", 0.8333, 0.6667, 0.1685], ["C", 0.8333, 0.1667, 0.1685], ["Si", 1.0, 0.5, 0.2075], ["Si", 0.1667, 0.8333, 0.2075], ["Si", 0.0, 0.0, 0.2075], ["Si", 0.1667, 0.3333, 0.2075], ["Si", 0.3333, 0.6667, 0.2075], ["Si", 0.3333, 0.1667, 0.2075], ["Si", 0.5, 0.5, 0.2075], ["Si", 0.6667, 0.8333, 0.2075], ["Si", 0.5, 1.0, 0.2075], ["Si", 0.6667, 0.3333, 0.2075], ["Si", 0.8333, 0.6667, 0.2075], ["Si", 0.8333, 0.1667, 0.2075], ["C", 0.1667, 0.6667, 0.2205], ["C", 0.3333, 0.0, 0.2205], ["C", 0.1667, 0.1667, 0.2205], ["C", 0.3333, 0.5, 0.2205], ["C", 0.5, 0.8333, 0.2205], ["C", 0.5, 0.3333, 0.2205], ["C", 0.6667, 0.6667, 0.2205], ["C", 0.8333, 0.0, 0.2205], ["C", 0.6667, 0.1667, 0.2205], ["C", 0.8333, 0.5, 0.2205], ["C", 0.0, 0.8333, 0.2205], ["C", 0.0, 0.3333, 0.2205], ["H", 0.1667, 0.6667, 0.2425], ["H", 0.3333, 0.0, 0.2425], ["H", 0.1667, 0.1667, 0.2425], ["H", 0.3333, 0.5, 0.2425], ["H", 0.5, 0.8333, 0.2425], ["H", 0.5, 0.3333, 0.2425], ["H", 0.6667, 0.6667, 0.2425], ["H", 0.8333, 0.0, 0.2425], ["H", 0.6667, 0.1667, 0.2425], ["H", 0.8333, 0.5, 0.2425], ["H", 0.0, 0.8333, 0.2425], ["H", 0.0, 0.3333, 0.2425], ["Y", 0.1402, 0.4482, 0.8085], ["O", 0.9267, 0.1898, 0.6619], ["N", 0.4004, 0.1168, 0.9163], ["Y", 0.9557, 0.9269, 0.76], ["Y", 0.9935, 0.3398, 0.6247], ["Y", 0.9424, 0.6856, 0.6853], ["Y", 0.5363, 0.435, 0.8289], ["O", 0.1695, 0.8493, 0.6008], ["O", 0.4732, 0.9886, 0.967], ["O", 0.7189, 0.297, 0.7587], ["O", 0.9703, 0.0652, 0.9108], ["N", 0.4942, 0.7102, 0.7101], ["O", 0.8262, 0.2361, 0.9078], ["O", 0.1578, 0.8584, 0.9661], ["N", 0.2579, 0.562, 0.7687], ["O", 0.5164, 0.8918, 0.9147], ["Y", 0.6608, 0.021, 0.6255], ["Y", 0.1877, 0.1053, 0.8985], ["Y", 0.5044, 0.5136, 0.6996], ["O", 0.3515, 0.6852, 0.9641], ["O", 0.731, 0.756, 0.9107], ["Y", 0.1563, 0.6925, 0.751], ["N", 0.8391, 0.6667, 0.9642], ["Y", 0.4922, 0.7643, 0.7545], ["O", 0.7335, 0.6519, 0.8449], ["Ba", 0.7496, 0.978, 0.8835], ["Y", 0.3571, 0.0407, 0.6332], ["O", 0.9372, 0.3345, 0.7139], ["Y", 0.3228, 0.341, 0.6281], ["O", 0.6673, 0.3223, 0.599], ["Y", 0.7721, 0.2503, 0.6811], ["O", 0.2805, 0.839, 0.6579], ["O", 0.2351, 0.2845, 0.9275], ["O", 0.5291, 0.4929, 0.655], ["Y", 0.8955, 0.6822, 0.8126], ["O", 0.2215, 0.4964, 0.6471], ["Y", 0.0757, 0.1334, 0.6845], ["O", 0.3219, 0.1681, 0.5994], ["O", 0.6714, 0.0502, 0.7083], ["Y", 0.1993, 0.1469, 0.8086], ["O", 0.6106, 0.8577, 0.6595], ["O", 0.4943, 0.5116, 0.9653], ["Ba", 0.9516, 0.9376, 0.6188], ["N", 0.9469, 0.2468, 0.7894], ["Y", 0.4468, 0.8837, 0.6936], ["Y", 0.7249, 0.5095, 0.7502], ["Y", 0.7014, 0.4886, 0.6256], ["N", 0.8482, 0.1572, 0.6005], ["O", 0.733, 0.131, 0.8391], ["Y", 0.8248, 0.1591, 0.7445], ["N", 0.023, 0.4617, 0.9626], ["N", 0.6492, 0.3186, 0.9618], ["O", 0.6315, 0.3248, 0.8513], ["O", 0.8423, 0.6723, 0.5997], ["Y", 0.1659, 0.6735, 0.6267], ["O", 0.2301, 0.355, 0.7045], ["N", 0.0831, 0.8671, 0.906], ["O", 0.0164, 0.0563, 0.9687], ["O", 0.1838, 0.1359, 0.7637], ["Y", 0.8345, 0.3667, 0.8684], ["O", 0.1602, 0.324, 0.5985], ["Y", 0.9306, 0.8698, 0.9408], ["N", 0.9773, 0.9369, 0.8104], ["Y", 0.2896, 0.8831, 0.9306], ["Y", 0.8607, 0.7091, 0.883], ["O", 0.9396, 0.8888, 0.6714], ["O", 0.6961, 0.491, 0.7958], ["Y", 0.8579, 0.4979, 0.9427], ["Ba", 0.4339, 0.131, 0.7574], ["Y", 0.7404, 0.8625, 0.6967], ["O", 0.3342, 0.6741, 0.5997], ["N", 0.957, 0.5011, 0.8282], ["Y", 0.4278, 0.2925, 0.9462], ["Y", 0.5041, 0.6726, 0.6282], ["O", 0.106, 0.6617, 0.7084], ["Y", 0.7766, 0.3171, 0.8043], ["O", 0.5657, 0.1219, 0.6565], ["N", 0.371, 0.8749, 0.742], ["Y", 0.2559, 0.3634, 0.7494], ["Y", 0.629, 0.1259, 0.9362], ["O", 0.4072, 0.1568, 0.8118], ["O", 0.4849, 0.0001, 0.5994], ["N", 0.51, 0.4969, 0.6016], ["Y", 0.5344, 0.7148, 0.9379], ["O", 0.6889, 0.8454, 0.967], ["N", 0.7356, 0.9257, 0.7682], ["Y", 0.8235, 0.0269, 0.8084], ["O", 0.0055, 0.51, 0.5978], ["O", 0.942, 0.0384, 0.7217], ["Ba", 0.4685, 0.0632, 0.8533], ["N", 0.9179, 0.4907, 0.6585], ["O", 0.2382, 0.1446, 0.6543], ["Y", 0.0106, 0.2466, 0.9386], ["O", 0.8132, 0.1519, 0.9661], ["N", 0.6709, 0.8388, 0.6021], ["O", 0.9523, 0.7101, 0.766], ["O", 0.8448, 0.5188, 0.8979], ["N", 0.2923, 0.3712, 0.8251], ["Y", 0.1205, 0.4849, 0.6893], ["N", 0.7491, 0.6379, 0.7105], ["O", 0.4823, 0.4123, 0.7424]]}, "structure_after_r2scan": {"lattice_angstrom": [[9.228, 5.328, 0.0], [-9.228, 5.328, 0.0], [0.0, 0.0, 48.543]], "sites_fractional": [["Si", 0.9988, 0.4977, 0.5645], ["Si", 0.1703, 0.8345, 0.5664], ["Si", 0.9994, 0.9999, 0.5555], ["Si", 0.1643, 0.3324, 0.5649], ["Si", 0.3349, 0.6649, 0.5654], ["Si", 0.3353, 0.1645, 0.5656], ["Si", 0.501, 0.4951, 0.5666], ["Si", 0.6654, 0.8278, 0.5668], ["Si", 0.4992, 0.9977, 0.5659], ["Si", 0.6647, 0.3267, 0.5653], ["Si", 0.829, 0.6599, 0.5657], ["Si", 0.8339, 0.1643, 0.5654], ["C", 0.1674, 0.6671, 0.5528], ["C", 0.3331, 0.9984, 0.5524], ["C", 0.1689, 0.1669, 0.5517], ["C", 0.3333, 0.4978, 0.5524], ["C", 0.5003, 0.8317, 0.5525], ["C", 0.4993, 0.3292, 0.552], ["C", 0.6664, 0.6635, 0.5522], ["C", 0.8309, 0.996, 0.5511], ["C", 0.6657, 0.1622, 0.5519], ["C", 0.8321, 0.4967, 0.552], ["C", 0.0004, 0.8307, 0.553], ["C", 0.9998, 0.3322, 0.5514], ["Si", 0.1676, 0.6673, 0.5133], ["Si", 0.3341, 0.9997, 0.5132], ["Si", 0.1682, 0.1681, 0.5119], ["Si", 0.3336, 0.5002, 0.5134], ["Si", 0.5, 0.8327, 0.5135], ["Si", 0.5003, 0.3326, 0.5133], ["Si", 0.6657, 0.6654, 0.5135], ["Si", 0.8315, 0.999, 0.512], ["Si", 0.6663, 0.1661, 0.5132], ["Si", 0.832, 0.4986, 0.5131], ["Si", 0.9998, 0.8317, 0.5123], ["Si", 0.9998, 0.3337, 0.5129], ["C", 0.1667, 0.5, 0.4998], ["C", 0.3333, 0.8333, 0.4998], ["C", 0.1667, 1.0, 0.4998], ["C", 0.3333, 0.3333, 0.4998], ["C", 0.5, 0.6667, 0.4998], ["C", 0.5, 0.1667, 0.4998], ["C", 0.6667, 0.5, 0.4998], ["C", 0.8333, 0.8333, 0.4998], ["C", 0.6667, 1.0, 0.4998], ["C", 0.8333, 0.3333, 0.4998], ["C", 0.0, 0.6667, 0.4998], ["C", 0.0, 0.1667, 0.4998], ["Si", 0.1667, 0.5, 0.4608], ["Si", 0.3333, 0.8333, 0.4608], ["Si", 0.1667, 1.0, 0.4608], ["Si", 0.3333, 0.3333, 0.4608], ["Si", 0.5, 0.6667, 0.4608], ["Si", 0.5, 0.1667, 0.4608], ["Si", 0.6667, 0.5, 0.4608], ["Si", 0.8333, 0.8333, 0.4608], ["Si", 0.6667, 1.0, 0.4608], ["Si", 0.8333, 0.3333, 0.4608], ["Si", 0.0, 0.6667, 0.4608], ["Si", 0.0, 0.1667, 0.4608], ["C", 0.1667, 0.6667, 0.4478], ["C", 0.3333, 0.0, 0.4478], ["C", 0.1667, 0.1667, 0.4478], ["C", 0.3333, 0.5, 0.4478], ["C", 0.5, 0.8333, 0.4478], ["C", 0.5, 0.3333, 0.4478], ["C", 0.6667, 0.6667, 0.4478], ["C", 0.8333, 0.0, 0.4478], ["C", 0.6667, 0.1667, 0.4478], ["C", 0.8333, 0.5, 0.4478], ["C", 0.0, 0.8333, 0.4478], ["C", 0.0, 0.3333, 0.4478], ["Si", 0.1667, 0.6667, 0.4089], ["Si", 0.3333, 0.0, 0.4089], ["Si", 0.1667, 0.1667, 0.4089], ["Si", 0.3333, 0.5, 0.4089], ["Si", 0.5, 0.8333, 0.4089], ["Si", 0.5, 0.3333, 0.4089], ["Si", 0.6667, 0.6667, 0.4089], ["Si", 0.8333, 0.0, 0.4089], ["Si", 0.6667, 0.1667, 0.4089], ["Si", 0.8333, 0.5, 0.4089], ["Si", 0.0, 0.8333, 0.4089], ["Si", 0.0, 0.3333, 0.4089], ["C", 1.0, 0.5, 0.3961], ["C", 0.1667, 0.8333, 0.3961], ["C", 0.0, 0.0, 0.3961], ["C", 0.1667, 0.3333, 0.3961], ["C", 0.3333, 0.6667, 0.3961], ["C", 0.3333, 0.1667, 0.3961], ["C", 0.5, 0.5, 0.3961], ["C", 0.6667, 0.8333, 0.3961], ["C", 0.5, 1.0, 0.3961], ["C", 0.6667, 0.3333, 0.3961], ["C", 0.8333, 0.6667, 0.3961], ["C", 0.8333, 0.1667, 0.3961], ["Si", 1.0, 0.5, 0.3571], ["Si", 0.1667, 0.8333, 0.3571], ["Si", 0.0, 0.0, 0.3571], ["Si", 0.1667, 0.3333, 0.3571], ["Si", 0.3333, 0.6667, 0.3571], ["Si", 0.3333, 0.1667, 0.3571], ["Si", 0.5, 0.5, 0.3571], ["Si", 0.6667, 0.8333, 0.3571], ["Si", 0.5, 1.0, 0.3571], ["Si", 0.6667, 0.3333, 0.3571], ["Si", 0.8333, 0.6667, 0.3571], ["Si", 0.8333, 0.1667, 0.3571], ["C", 0.1667, 0.6667, 0.3441], ["C", 0.3333, 0.0, 0.3441], ["C", 0.1667, 0.1667, 0.3441], ["C", 0.3333, 0.5, 0.3441], ["C", 0.5, 0.8333, 0.3441], ["C", 0.5, 0.3333, 0.3441], ["C", 0.6667, 0.6667, 0.3441], ["C", 0.8333, 0.0, 0.3441], ["C", 0.6667, 0.1667, 0.3441], ["C", 0.8333, 0.5, 0.3441], ["C", 0.0, 0.8333, 0.3441], ["C", 0.0, 0.3333, 0.3441], ["H", 0.1667, 0.6667, 0.322], ["H", 0.3333, 0.0, 0.322], ["H", 0.1667, 0.1667, 0.322], ["H", 0.3333, 0.5, 0.322], ["H", 0.5, 0.8333, 0.322], ["H", 0.5, 0.3333, 0.322], ["H", 0.6667, 0.6667, 0.322], ["H", 0.8333, 0.0, 0.322], ["H", 0.6667, 0.1667, 0.322], ["H", 0.8333, 0.5, 0.322], ["H", 0.0, 0.8333, 0.322], ["H", 0.0, 0.3333, 0.322], ["Si", 0.0085, 0.4984, 0.9958], ["Si", 0.1619, 0.839, 0.9983], ["Si", 0.0008, 0.0091, 0.9999], ["Si", 0.1682, 0.3407, 0.0067], ["Si", 0.3361, 0.6771, 0.9967], ["Si", 0.3355, 0.1677, 0.0087], ["Si", 0.5046, 0.5132, 0.9981], ["Si", 0.6725, 0.8388, 0.9992], ["Si", 0.4985, 0.0011, 0.9995], ["Si", 0.6703, 0.3358, 0.9961], ["Si", 0.8372, 0.6703, 0.9969], ["Si", 0.8273, 0.1638, 0.9987], ["C", 0.1683, 0.672, 0.0107], ["C", 0.3323, 0.9998, 0.0138], ["C", 0.1698, 0.1725, 0.014], ["C", 0.3357, 0.5082, 0.0119], ["C", 0.5029, 0.8368, 0.0122], ["C", 0.5019, 0.3398, 0.0107], ["C", 0.6695, 0.6704, 0.0123], ["C", 0.8345, 0.0042, 0.0132], ["C", 0.6649, 0.1691, 0.0121], ["C", 0.8375, 0.501, 0.0107], ["C", 0.9999, 0.8404, 0.0125], ["C", 0.9971, 0.3305, 0.0129], ["Si", 0.1662, 0.6678, 0.0503], ["Si", 0.333, 0.9985, 0.0527], ["Si", 0.166, 0.1665, 0.0536], ["Si", 0.3343, 0.5029, 0.0519], ["Si", 0.5007, 0.834, 0.051], ["Si", 0.5017, 0.3352, 0.052], ["Si", 0.6676, 0.6675, 0.051], ["Si", 0.8323, 0.9995, 0.0516], ["Si", 0.6671, 0.1671, 0.051], ["Si", 0.8349, 0.5001, 0.05], ["Si", 0.9986, 0.8332, 0.0511], ["Si", 0.9984, 0.3328, 0.0521], ["C", 0.1667, 0.5, 0.0647], ["C", 0.3333, 0.8333, 0.0647], ["C", 0.1667, 1.0, 0.0647], ["C", 0.3333, 0.3333, 0.0647], ["C", 0.5, 0.6667, 0.0647], ["C", 0.5, 0.1667, 0.0647], ["C", 0.6667, 0.5, 0.0647], ["C", 0.8333, 0.8333, 0.0647], ["C", 0.6667, 1.0, 0.0647], ["C", 0.8333, 0.3333, 0.0647], ["C", 0.0, 0.6667, 0.0647], ["C", 0.0, 0.1667, 0.0647], ["Si", 0.1667, 0.5, 0.1037], ["Si", 0.3333, 0.8333, 0.1037], ["Si", 0.1667, 1.0, 0.1037], ["Si", 0.3333, 0.3333, 0.1037], ["Si", 0.5, 0.6667, 0.1037], ["Si", 0.5, 0.1667, 0.1037], ["Si", 0.6667, 0.5, 0.1037], ["Si", 0.8333, 0.8333, 0.1037], ["Si", 0.6667, 1.0, 0.1037], ["Si", 0.8333, 0.3333, 0.1037], ["Si", 0.0, 0.6667, 0.1037], ["Si", 0.0, 0.1667, 0.1037], ["C", 0.1667, 0.6667, 0.1167], ["C", 0.3333, 0.0, 0.1167], ["C", 0.1667, 0.1667, 0.1167], ["C", 0.3333, 0.5, 0.1167], ["C", 0.5, 0.8333, 0.1167], ["C", 0.5, 0.3333, 0.1167], ["C", 0.6667, 0.6667, 0.1167], ["C", 0.8333, 0.0, 0.1167], ["C", 0.6667, 0.1667, 0.1167], ["C", 0.8333, 0.5, 0.1167], ["C", 0.0, 0.8333, 0.1167], ["C", 0.0, 0.3333, 0.1167], ["Si", 0.1667, 0.6667, 0.1556], ["Si", 0.3333, 0.0, 0.1556], ["Si", 0.1667, 0.1667, 0.1556], ["Si", 0.3333, 0.5, 0.1556], ["Si", 0.5, 0.8333, 0.1556], ["Si", 0.5, 0.3333, 0.1556], ["Si", 0.6667, 0.6667, 0.1556], ["Si", 0.8333, 0.0, 0.1556], ["Si", 0.6667, 0.1667, 0.1556], ["Si", 0.8333, 0.5, 0.1556], ["Si", 0.0, 0.8333, 0.1556], ["Si", 0.0, 0.3333, 0.1556], ["C", 1.0, 0.5, 0.1685], ["C", 0.1667, 0.8333, 0.1685], ["C", 0.0, 0.0, 0.1685], ["C", 0.1667, 0.3333, 0.1685], ["C", 0.3333, 0.6667, 0.1685], ["C", 0.3333, 0.1667, 0.1685], ["C", 0.5, 0.5, 0.1685], ["C", 0.6667, 0.8333, 0.1685], ["C", 0.5, 1.0, 0.1685], ["C", 0.6667, 0.3333, 0.1685], ["C", 0.8333, 0.6667, 0.1685], ["C", 0.8333, 0.1667, 0.1685], ["Si", 1.0, 0.5, 0.2075], ["Si", 0.1667, 0.8333, 0.2075], ["Si", 0.0, 0.0, 0.2075], ["Si", 0.1667, 0.3333, 0.2075], ["Si", 0.3333, 0.6667, 0.2075], ["Si", 0.3333, 0.1667, 0.2075], ["Si", 0.5, 0.5, 0.2075], ["Si", 0.6667, 0.8333, 0.2075], ["Si", 0.5, 1.0, 0.2075], ["Si", 0.6667, 0.3333, 0.2075], ["Si", 0.8333, 0.6667, 0.2075], ["Si", 0.8333, 0.1667, 0.2075], ["C", 0.1667, 0.6667, 0.2205], ["C", 0.3333, 0.0, 0.2205], ["C", 0.1667, 0.1667, 0.2205], ["C", 0.3333, 0.5, 0.2205], ["C", 0.5, 0.8333, 0.2205], ["C", 0.5, 0.3333, 0.2205], ["C", 0.6667, 0.6667, 0.2205], ["C", 0.8333, 0.0, 0.2205], ["C", 0.6667, 0.1667, 0.2205], ["C", 0.8333, 0.5, 0.2205], ["C", 0.0, 0.8333, 0.2205], ["C", 0.0, 0.3333, 0.2205], ["H", 0.1667, 0.6667, 0.2425], ["H", 0.3333, 0.0, 0.2425], ["H", 0.1667, 0.1667, 0.2425], ["H", 0.3333, 0.5, 0.2425], ["H", 0.5, 0.8333, 0.2425], ["H", 0.5, 0.3333, 0.2425], ["H", 0.6667, 0.6667, 0.2425], ["H", 0.8333, 0.0, 0.2425], ["H", 0.6667, 0.1667, 0.2425], ["H", 0.8333, 0.5, 0.2425], ["H", 0.0, 0.8333, 0.2425], ["H", 0.0, 0.3333, 0.2425], ["Y", 0.1217, 0.3723, 0.8084], ["O", 0.8903, 0.1319, 0.6568], ["N", 0.4073, 0.1356, 0.9163], ["Y", 0.9256, 0.8351, 0.7501], ["Y", 0.9824, 0.3241, 0.626], ["Y", 0.9232, 0.6225, 0.686], ["Y", 0.5084, 0.3295, 0.8288], ["O", 0.1719, 0.8396, 0.601], ["O", 0.4758, 0.9953, 0.9666], ["O", 0.7248, 0.2338, 0.7582], ["O", 0.9795, 0.0903, 0.909], ["N", 0.4603, 0.6433, 0.7052], ["O", 0.826, 0.2608, 0.9082], ["O", 0.1677, 0.8706, 0.9657], ["N", 0.2472, 0.4924, 0.7658], ["O", 0.5102, 0.8978, 0.9122], ["Y", 0.6667, 0.0101, 0.626], ["Y", 0.1969, 0.1298, 0.8969], ["Y", 0.504, 0.4574, 0.7007], ["O", 0.3558, 0.6878, 0.9636], ["O", 0.7417, 0.7786, 0.905], ["Y", 0.1441, 0.6332, 0.7531], ["N", 0.8474, 0.6789, 0.9627], ["Y", 0.4783, 0.7016, 0.7505], ["O", 0.7387, 0.5345, 0.85], ["Ba", 0.7598, 0.0072, 0.8819], ["Y", 0.3556, 0.0262, 0.6339], ["O", 0.975, 0.262, 0.7091], ["Y", 0.3174, 0.3231, 0.6279], ["O", 0.6637, 0.3192, 0.5987], ["Y", 0.779, 0.2162, 0.6825], ["O", 0.2754, 0.8195, 0.6581], ["O", 0.2439, 0.3024, 0.9279], ["O", 0.522, 0.4563, 0.6556], ["Y", 0.8779, 0.6016, 0.8135], ["O", 0.2069, 0.4641, 0.6499], ["Y", 0.0636, 0.1338, 0.6852], ["O", 0.3216, 0.157, 0.5995], ["O", 0.6745, 0.0077, 0.7091], ["Y", 0.1584, 0.0565, 0.8107], ["O", 0.5967, 0.8319, 0.6595], ["O", 0.4973, 0.5189, 0.9646], ["Ba", 0.9533, 0.9198, 0.6204], ["N", 0.9344, 0.1645, 0.7915], ["Y", 0.4556, 0.8651, 0.6908], ["Y", 0.7171, 0.4413, 0.7524], ["Y", 0.7107, 0.4813, 0.6275], ["N", 0.8414, 0.1535, 0.5995], ["O", 0.66, 0.9987, 0.8268], ["Y", 0.8304, 0.1017, 0.7443], ["N", 0.0236, 0.4677, 0.9621], ["N", 0.6503, 0.3263, 0.9612], ["O", 0.628, 0.2299, 0.8482], ["O", 0.8398, 0.6618, 0.5992], ["Y", 0.1695, 0.6629, 0.626], ["O", 0.2542, 0.3126, 0.7066], ["N", 0.0951, 0.8917, 0.9034], ["O", 0.0222, 0.0559, 0.9674], ["O", 0.1523, 0.0488, 0.7647], ["Y", 0.8227, 0.3936, 0.8692], ["O", 0.1581, 0.3199, 0.5986], ["Y", 0.9282, 0.8767, 0.9373], ["N", 0.9443, 0.8485, 0.8246], ["Y", 0.2907, 0.8999, 0.9291], ["Y", 0.8852, 0.741, 0.876], ["O", 0.8686, 0.7699, 0.6633], ["O", 0.6724, 0.4137, 0.7963], ["Y", 0.8633, 0.5088, 0.9412], ["Ba", 0.4264, 0.0641, 0.7605], ["Y", 0.7283, 0.8055, 0.6928], ["O", 0.3351, 0.6655, 0.5998], ["N", 0.9474, 0.4312, 0.8269], ["Y", 0.4285, 0.2983, 0.9468], ["Y", 0.5065, 0.6594, 0.627], ["O", 0.0787, 0.5906, 0.7111], ["Y", 0.7596, 0.2281, 0.8068], ["O", 0.5549, 0.0846, 0.6606], ["N", 0.3576, 0.8135, 0.7411], ["Y", 0.2547, 0.2892, 0.7519], ["Y", 0.6311, 0.1373, 0.936], ["O", 0.3797, 0.0888, 0.8132], ["O", 0.4884, 0.9963, 0.6], ["N", 0.5011, 0.4863, 0.6013], ["Y", 0.5329, 0.723, 0.9365], ["O", 0.6881, 0.8474, 0.9656], ["N", 0.7346, 0.8554, 0.7624], ["Y", 0.7956, 0.9318, 0.8059], ["O", 0.0045, 0.4999, 0.5983], ["O", 0.9395, 0.9675, 0.7144], ["Ba", 0.44, 0.9744, 0.8535], ["N", 0.8695, 0.435, 0.6576], ["O", 0.2083, 0.1141, 0.6529], ["Y", 0.0147, 0.2633, 0.9381], ["O", 0.8166, 0.1554, 0.9653], ["N", 0.669, 0.8309, 0.6016], ["O", 0.9401, 0.6423, 0.7678], ["O", 0.8889, 0.5679, 0.898], ["N", 0.2677, 0.286, 0.8252], ["Y", 0.195, 0.4854, 0.6957], ["N", 0.75, 0.6057, 0.7161], ["O", 0.4786, 0.3409, 0.7428]]}, "definitions": "The barrier for holes is the channel's valence edge less the insulator's, and that for electrons is the insulator's conduction edge less the channel's. By our own rule, the glass's valence edge passes over one filled level for every 20 anions, which in oxides usually puts it 0.2 to 0.7 eV under the highest, and with nitrogen can put it further. Its conduction edge passes over up to as many empty levels that are spread over fewer than ten atoms.", "run_times": ["r²SCAN and HSE06 on the channel's crystal (8 atoms): 8 s on 16 vCPUs (Intel Xeon).", "melt, quench and vibrations of the glass with PET-MAD, 6 runs (95 atoms): 1,843 to 1,919 s each on 4 vCPUs (AMD EPYC).", "r²SCAN relaxation of the glass in the DFT code, 6 runs (95 atoms): 314 to 1,326 s each on 16 vCPUs (Intel Xeon).", "levels of the glass in the DFT code, once with HSE06 and twice with dielectric-dependent PBE0, 6 runs (95 atoms): 331 to 660 s each on 16 vCPUs (Intel Xeon).", "melt and quench of the insulator on the channel with PET-MAD, 10 runs (269 atoms): 555 to 1,448 s each on 16 vCPUs (AMD EPYC, Intel Xeon).", "r²SCAN relaxation of the stack in the DFT code, 10 runs (365 atoms): 261 to 957 s each on 16 vCPUs (Intel Xeon)."]}